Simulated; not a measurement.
{"formula": "La2FeSbO7", "space_group": "Imma", "property": "phonon spectrum", "method": {"name": "harmonic phonons by finite displacements in r²SCAN+U", "program": "The DFT code for the forces and phonopy 4.13 for the interpolation, with our own scripts for the force constants and sums", "known_error": "In our tests of r²SCAN on magnetic insulators, mostly with a U, the highest optical frequency at Γ, without any longitudinal shift, was typically 1% from the measured one and at worst 35% (17 crystals), and the entropy, which lacks the spins' part, up to 22% too low (4)."}, "notes": ["The force constants are from frozen waves at 5 distinct wavevectors, on a superlattice that is at least 14 Å across.", "The LO–TO splitting is from Born charges and ε∞ found by perturbation theory with PBEsol+U, on the crystal as relaxed in PBEsol+U, with a U of 3.5 eV on Fe, so the longitudinal modes and the highest frequency are less sure than the rest.", "The sums over the modes are given whether or not the crystal survives to each temperature, and leave out anharmonicity, thermal expansion and the spins' part.", "An instability between the calculated wavevectors could be missed, as could a weak one to a uniform strain.", "The Debye temperature is that of a Debye spectrum with the same mean frequency, and can lie far from the usual one, which rests on the sound waves.", "The dispersion's lines are in the reciprocal axes of the conventional cell, and run from Γ up to the wave that doubles the primitive cell. A point with * is interpolated, which is least sure for the lowest branches, and can make a real mode imaginary. At ζ = 0 the longitudinal modes have their shift for that direction.", "Wavevectors q are in the reciprocal axes of the conventional cell.", "The values leave out spin–orbit coupling.", "The remaining notes are on the crystal's structure and ground state.", "In our tests on oxides, the gap in r²SCAN with a U missed measured ones by 0.5 eV on average, and was about as often too wide as too narrow.", "r²SCAN+U can choose the wrong magnetic order, or give one to a crystal that really has none."], "structure": {"cell": {"a": 7.45, "b": 7.532, "c": 10.566}, "sites": [["La", "4a", 0, 0, 0], ["La", "4c", 0.25, 0.25, 0.25], ["Fe", "4d", 0.25, 0.25, 0.75], ["Sb", "4b", 0, 0, 0.5], ["O", "4e", 0, 0.25, 0.1262], ["O", "4e", 0, 0.25, 0.4282], ["O", "4e", 0, 0.25, 0.8298], ["O", "16j", 0.1957, 0.0422, 0.6241]], "relaxed_in": "r²SCAN+U (U = 2.5 eV on Fe)", "starting_structure": "a guess, made by putting other elements into another crystal's structure, and relaxing or resizing it with learned potentials"}, "values": {"has_imaginary_modes": false, "highest_frequency_cm-1": 721, "optical_frequencies_at_gamma_cm-1": [27, 61, 75, 85, 103, 103, 115, 118, 136, 145, 146, 156, 158, 167, 200, 208, 218, 219, 225, 229, 238, 243, 263, 266, 266, 273, 278, 289, 292, 300, 302, 307, 307, 309, 319, 337, 357, 357, 372, 376, 383, 391, 392, 402, 412, 412, 425, 438, 445, 485, 506, 513, 534, 545, 548, 565, 582, 597, 625, 644, 659, 681, 712], "frequencies_at_zone_boundary_cm-1": {"q = (1/2, 0, 1/2)": [35, 68, 69, 75, 78, 102, 113, 114, 126, 129, 138, 141, 154, 162, 178, 180, 183, 189, 199, 205, 219, 223, 225, 226, 239, 246, 256, 258, 269, 274, 276, 286, 294, 298, 308, 310, 318, 332, 350, 353, 379, 382, 387, 389, 391, 403, 405, 407, 409, 426, 475, 476, 516, 523, 525, 526, 541, 558, 567, 584, 610, 619, 657, 677, 689, 716], "q = (0, 0, 1)": [42, 85, 85, 93, 94, 96, 108, 117, 125, 135, 138, 139, 157, 170, 173, 178, 195, 195, 200, 205, 206, 216, 218, 238, 240, 244, 244, 246, 251, 260, 276, 283, 304, 310, 318, 318, 332, 337, 348, 355, 365, 374, 376, 386, 387, 393, 410, 410, 414, 444, 462, 471, 505, 527, 534, 540, 540, 546, 558, 579, 592, 655, 662, 671, 677, 721], "q = (0, 1/2, 1/2)": [62, 67, 68, 77, 83, 100, 105, 111, 125, 135, 137, 138, 151, 170, 175, 176, 183, 191, 192, 198, 223, 225, 225, 230, 232, 240, 255, 255, 256, 274, 280, 285, 289, 300, 303, 317, 346, 352, 353, 358, 368, 379, 386, 388, 391, 399, 406, 408, 412, 436, 438, 474, 518, 521, 530, 530, 552, 552, 556, 590, 618, 620, 641, 660, 708, 714], "q = (1/2, 1/2, 0)": [63, 63, 84, 84, 94, 94, 116, 116, 133, 133, 138, 138, 172, 172, 178, 178, 188, 188, 207, 207, 215, 215, 229, 229, 236, 236, 243, 243, 260, 260, 281, 281, 287, 287, 320, 320, 337, 337, 364, 364, 366, 366, 385, 385, 393, 393, 410, 410, 416, 416, 476, 476, 517, 517, 529, 529, 542, 542, 585, 585, 616, 616, 656, 656, 710, 710]}, "dispersion_cm-1": {"(ζ, 0, 0)": {"ζ = 0": [0, 0, 0, 27, 61, 75, 85, 103, 103, 116, 118, 136, 145, 147, 158, 164, 167, 200, 218, 219, 225, 229, 238, 239, 243, 263, 266, 266, 273, 286, 289, 292, 300, 302, 307, 308, 309, 319, 337, 357, 372, 376, 383, 390, 392, 402, 412, 412, 425, 431, 445, 485, 506, 513, 521, 534, 545, 548, 565, 582, 625, 644, 648, 659, 681, 712], "ζ = 1/2*": [36, 65, 73, 76, 94, 96, 112, 115, 126, 129, 136, 141, 143, 155, 165, 180, 183, 209, 211, 214, 219, 219, 222, 226, 237, 247, 254, 257, 264, 276, 281, 283, 286, 304, 309, 310, 315, 344, 345, 352, 375, 381, 386, 386, 393, 397, 403, 411, 416, 425, 466, 495, 516, 519, 524, 532, 537, 549, 553, 574, 618, 652, 656, 661, 686, 715], "ζ = 1": [42, 85, 85, 93, 94, 96, 108, 117, 125, 135, 138, 139, 157, 170, 173, 178, 195, 195, 200, 205, 206, 216, 218, 238, 240, 244, 244, 246, 251, 260, 276, 283, 304, 310, 318, 318, 332, 337, 348, 355, 365, 374, 376, 386, 387, 393, 410, 410, 414, 444, 462, 471, 505, 527, 534, 540, 540, 546, 558, 579, 592, 655, 662, 671, 677, 721]}, "(0, ζ, 0)": {"ζ = 0": [0, 0, 0, 29, 61, 75, 85, 103, 112, 115, 118, 136, 146, 153, 156, 160, 167, 200, 208, 219, 223, 225, 229, 238, 243, 263, 266, 273, 273, 278, 289, 292, 300, 302, 307, 307, 319, 337, 357, 357, 369, 372, 383, 391, 392, 402, 412, 412, 425, 438, 445, 485, 498, 506, 513, 534, 545, 548, 565, 597, 615, 625, 644, 679, 681, 712], "ζ = 1/2*": [65, 69, 77, 77, 82, 90, 107, 118, 119, 134, 140, 143, 148, 163, 167, 179, 183, 187, 202, 209, 210, 213, 222, 229, 245, 250, 255, 255, 261, 266, 280, 283, 300, 301, 301, 303, 341, 355, 356, 365, 369, 375, 387, 389, 392, 393, 403, 409, 413, 437, 442, 475, 516, 516, 522, 535, 542, 548, 591, 594, 596, 615, 642, 662, 706, 714], "ζ = 1": [42, 85, 85, 93, 94, 96, 108, 117, 125, 135, 138, 139, 157, 170, 173, 178, 195, 195, 200, 205, 206, 216, 218, 238, 240, 244, 244, 246, 251, 260, 276, 283, 304, 310, 318, 318, 332, 337, 348, 355, 365, 374, 376, 386, 387, 393, 410, 410, 414, 444, 462, 471, 505, 527, 534, 540, 540, 546, 558, 579, 592, 655, 662, 671, 677, 721]}, "(0, 0, ζ)": {"ζ = 0": [0, 0, 0, 27, 61, 75, 93, 103, 103, 115, 120, 143, 145, 146, 156, 158, 167, 201, 208, 218, 219, 225, 238, 241, 253, 263, 266, 266, 273, 278, 292, 292, 302, 307, 307, 309, 319, 328, 354, 357, 357, 372, 376, 391, 392, 402, 404, 412, 425, 438, 442, 485, 490, 506, 513, 534, 545, 548, 582, 597, 625, 640, 644, 659, 681, 712], "ζ = 1/2*": [33, 55, 56, 71, 85, 96, 100, 113, 114, 123, 137, 138, 143, 157, 160, 162, 176, 196, 203, 205, 215, 222, 232, 244, 249, 250, 251, 270, 273, 274, 277, 292, 298, 300, 306, 306, 319, 338, 359, 360, 361, 363, 380, 390, 398, 403, 405, 405, 414, 443, 448, 473, 511, 515, 529, 540, 542, 546, 560, 583, 613, 650, 657, 666, 679, 717], "ζ = 1": [42, 85, 85, 93, 94, 96, 108, 117, 125, 135, 138, 139, 157, 170, 173, 178, 195, 195, 200, 205, 206, 216, 218, 238, 240, 244, 244, 246, 251, 260, 276, 283, 304, 310, 318, 318, 332, 337, 348, 355, 365, 374, 376, 386, 387, 393, 410, 410, 414, 444, 462, 471, 505, 527, 534, 540, 540, 546, 558, 579, 592, 655, 662, 671, 677, 721]}}, "density_of_states": {"bin_width_cm-1": 40, "percent_of_modes": [1, 5, 7, 8, 7, 10, 9, 8, 6, 9, 6, 3, 3, 7, 3, 3, 3, 3, 0]}, "mean_frequency_cm-1": 325, "mean_frequency_by_element_cm-1": {"La": 136, "Fe": 218, "Sb": 237, "O": 406}, "debye_temperature_of_the_mean_frequency_K": 623, "widest_gap_cm-1": 0, "zero_point_energy_meV_per_atom": 60.4, "vibrational_free_energy_meV_per_atom": {"50 K": 60, "100 K": 58, "200 K": 48, "298 K": 31, "600 K": -61, "1000 K": -240}, "vibrational_entropy_J_per_K_mol_atoms": {"50 K": 1.5, "100 K": 5.3, "200 K": 13.8, "298 K": 21.1, "600 K": 36.4, "1000 K": 48.7}, "isochoric_heat_capacity_J_per_K_mol_atoms": {"50 K": 3.1, "100 K": 8.5, "200 K": 16.2, "298 K": 19.9, "600 K": 23.4, "1000 K": 24.4}, "isochoric_specific_heat_at_298_K_J_per_g_K": 0.385, "mean_on_site_force_constant_N_per_m": {"La": 212, "Fe": 180, "Sb": 539, "O": 177}, "rms_displacement_along_one_axis_at_298_K_Å": {"La": 0.081, "Fe": 0.07, "Sb": 0.052, "O": 0.078}, "rms_displacement_along_one_axis_at_0_K_Å": {"La": 0.035, "Fe": 0.04, "Sb": 0.028, "O": 0.056}, "rms_displacement_by_axis_at_298_K_Å": {"La": {"a": 0.07, "b": 0.088, "c": 0.084}, "Fe": {"a": 0.073, "b": 0.068, "c": 0.068}, "Sb": {"a": 0.052, "b": 0.053, "c": 0.053}, "O": {"a": 0.076, "b": 0.079, "c": 0.078}}}, "ground_state": {"method": "r²SCAN+U", "program": "dft", "energy_above_hull_meV_per_atom": 18, "magnetic_order": "antiferromagnetic"}, "notes_on_the_results": {"notes": ["The optical frequencies at Γ are without the shift of the longitudinal modes, which takes none above the highest.", "The zone's boundary is listed only where a wave doubles the cell. The softest mode there has 99% of its kinetic energy on La. La moves furthest.", "The spectrum has no gap wider than 6 cm⁻¹.", "The forces are those of its calculated antiferromagnetic order at 0 K."]}, "run_times": {"this_property": ["r²SCAN+U single point, 94 runs (spin-polarised): from 19 s (22 atoms, 4×4×4 k-mesh) to 73 s (44 atoms, 32 k-points) on 16 vCPUs (AMD EPYC), summing to 73 min.", "PBEsol+U single point (22 atoms, 3×3×3 k-mesh, spin-polarised): 19 s on 4 vCPUs (AMD EPYC).", "PBEsol+U single point (22 atoms, 5×5×5 k-mesh, spin-polarised): 18 s on 16 vCPUs (AMD EPYC).", "PBEsol+U relaxation (22 atoms, 3×3×3 k-mesh, spin-polarised, 5 steps): 11 s on 16 vCPUs (AMD EPYC).", "PBEsol+U single point with band energies, 3 runs (22 atoms, 5×5×5 k-mesh, spin-polarised): from 19 s (bands at 15 k-points) to 27 s (bands at 79 k-points) on 16 vCPUs (AMD EPYC), summing to 67 s.", "PBEsol+U DFPT permittivity and Born charges with their ground state (22 atoms, 72 k-points, further k-points of its own for the field's response, spin-polarised): 96 s on 16 vCPUs (AMD EPYC).", "phonopy, phonon spectrum and thermal properties from given force constants (22 atoms): 6 s on 4 vCPUs (AMD EPYC).", "phonopy, phonon density of states from given force constants (22 atoms): 4 s on 4 vCPUs (AMD EPYC).", "phonopy, phonon dispersion from given force constants (22 atoms): 1 s on 4 vCPUs (AMD EPYC).", "Together these used 20 vCPU-hours."]}}